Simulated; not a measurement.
{"material": "amorphous SiO₂/largely crystalline HfO₂ with an oxide layer of Tm, at 3.6×10¹⁴ cations/cm²", "family": "thinner and thicker dipole layers between amorphous silica and largely crystalline hafnia", "design": {"dopant": "Tm", "codopant": null, "share": 50, "cations": 4}, "added_cations_1e14_per_cm2": {"Tm": 3.63}, "method": "Learned potentials made this structure. NEP89 quenched the two films, and PET-MAD relaxed them, and then, with every mass set to 25 u, melted the middle of the stack at 5000 K, held it at 3200 K for 4.5 ps, cooled it to 1400 K in 9 ps and then to 100 K, and relaxed it. r²SCAN in our DFT code at 500 eV (PAW, Γ point, dipole correction) then relaxed it for up to 12 steps, towards 0.12 eV/Å. Atoms tagged 0 stayed where the potentials put them, and those tagged 2 moved as one body. The undoped stacks' and crystalline oxides' values were calculated beforehand in our DFT code, with the same PAW files. A threshold shift is the vacuum step of a blank, which is the same stack with a layer of HfO₂, less this stack's. The learned potential is poor for open 4f shells, so it melted Lu in place of Tm, and only the DFT relaxation tells the two apart. There Tm is trivalent, with its 4f electrons held in the core, so their levels are left out of the gap. The blank's layer has as many cations as this one. What HSE06 adds to the blank is taken from a blank with eight. No cell was tested for whether bonds still join the silica to the hafnia.", "check_against_measurements": "At this dose the method failed its check. With La, Al and Y, mean shifts from the blank were 0.165 V off, where predicting no shift gives 0.166, though the three came out in the measured order. From the stack with no layer, which wasn't the check's zero, they were 0.05 V off. The measured values were interpolated or scaled from other doses, and the other elements and quantities are unchecked at this one. No measured shift was compared for Tm.", "limits": "There is no silicon channel, gate metal or fixed charge, and the layer was put at the interface by hand. The potentials have no explicit long-range electrostatics. PET-MAD's energies favour large dipoles more than r²SCAN's do, so it probably exaggerates differences between layers. The slab's free faces can set its gap. The melt's height is fixed by an assumed volume for each oxide, which the added thickness mostly repeats.", "note": "This is one small glass. Its step scatters from glass to glass by 0.6 to 1.2 V, depending on the layer, so only the mean of many is a prediction. A state's shares are as our DFT code divides it among the atoms, and another division would give other shares.", "caution": "Some of these results are doubtful; see the notes after them.", "zero_of_the_shifts": "The blank only adds HfO₂ to HfO₂, which should shift nothing, yet its vacuum step lies 0.21 ± 0.05 V from that of the stack with no layer, for an unknown cause. So the zero of these shifts is unsure by about that much, and those from the blank were mostly more negative than the measured ones. This layer's mean shift is negative from the blank and positive from the stack with no layer, so the calculation doesn't show which way it moves a threshold.", "threshold_shift_of_all_cells_V": {"mean": -0.012, "standard_error": 0.068, "cells": 128, "mean_from_the_stack_with_no_layer": 0.201}, "r2SCAN": {"vacuum_step_hafnia_less_silica_eV": -0.555, "slab_gap_eV": 4.128, "highest_filled_state_shares": {"Si": 0.0, "O": 0.95, "Hf": 0.04, "Tm": 0.01}, "lowest_empty_state_shares": {"Si": 0.02, "O": 0.38, "Hf": 0.58, "Tm": 0.01}, "threshold_shift_V": -0.791, "largest_force_left_eV_per_angstrom": 0.824, "dopants": {"Tm": {"effective_coordination_number": 5.04, "oxygen_bond_angstrom": 2.196, "share_of_its_oxygens_on_Si": 0.42, "share_of_its_oxygens_on_Hf": 0.79}}, "Si_O_Si_bridges": 42, "oxygens_on_one_Si": 12, "O_O_bonds": 0}, "structure_from_the_learned_potentials": {"cell_angstrom": [10.5, 10.5, 28.0], "elements": "Si O Si O O Si Si O Si O O O O Si O Si O O O O Si O Si O O Si Si Si O O O O Si O O Si O O O Si O O O Si O Si O O O O O O O Si Si O O O O O O O Si Si Si O Si O O Si O O Hf Hf Hf Hf Hf O O O Hf Hf O Hf Hf O O O O O O Hf O O O O O O Hf Hf O Hf O O O O O O Hf O O O Hf O Hf O Hf Hf O O O O O Hf O Hf O O O O O Hf Hf O Hf Hf O O O O O O O O Tm Tm O O Tm O O O Tm O", "tags": "1111001010010000000001011110000101010010101000101011001100011111111100112221222221112211211212121111121211121212221211212212121212211221211121221111111111", "positions_angstrom": [[7.19, 4.811, 9.22], [4.194, 8.004, 12.369], [0.919, 1.898, 11.248], [4.287, 4.58, 18.377], [0.617, 8.298, 5.852], [5.634, 7.336, 8.532], [5.502, 4.077, 11.65], [6.863, 6.361, 8.982], [0.61, 1.329, 15.878], [8.092, 10.269, 7.928], [0.619, 5.64, 5.987], [0.226, 5.952, 10.444], [3.835, 1.949, 5.361], [0.667, 4.243, 6.817], [4.625, 6.351, 7.706], [8.202, 0.136, 6.333], [4.425, 3.103, 7.603], [7.179, 9.641, 5.521], [0.771, 4.534, 8.416], [8.822, 2.155, 8.562], [4.677, 1.736, 8.441], [5.935, 4.224, 10.088], [8.435, 2.931, 7.195], [2.459, 9.927, 9.958], [6.879, 6.004, 16.876], [2.502, 4.404, 11.14], [3.364, 0.537, 10.715], [1.352, 7.004, 6.447], [7.817, 1.752, 6.21], [5.42, 7.312, 5.36], [9.778, 3.491, 6.495], [0.184, 8.71, 10.323], [3.579, 0.453, 6.004], [1.493, 3.249, 10.566], [2.006, 3.444, 6.385], [5.187, 8.759, 11.381], [9.753, 10.49, 5.853], [1.272, 7.04, 8.081], [5.139, 8.044, 9.903], [5.799, 8.831, 5.926], [4.634, 10.321, 11.316], [2.869, 7.014, 5.899], [0.153, 2.256, 12.592], [7.788, 0.97, 8.976], [6.238, 1.427, 8.765], [0.658, 9.84, 6.349], [8.444, 4.704, 10.274], [2.009, 0.063, 5.795], [0.562, 7.653, 12.795], [0.725, 9.852, 7.958], [7.948, 0.512, 10.511], [7.674, 0.812, 13.171], [3.978, 0.544, 7.582], [3.627, 3.347, 6.207], [9.372, 5.601, 11.282], [0.342, 0.869, 10.155], [5.976, 8.555, 7.519], [4.214, 4.76, 5.608], [7.401, 4.099, 7.718], [9.657, 4.944, 12.743], [6.449, 3.084, 12.498], [3.816, 1.759, 9.79], [9.969, 8.231, 11.73], [1.233, 5.854, 9.208], [7.814, 10.261, 11.984], [1.97, 4.762, 12.631], [0.882, 9.935, 9.554], [9.253, 9.548, 12.291], [4.566, 9.791, 5.443], [4.319, 6.324, 6.103], [8.809, 7.112, 11.481], [2.647, 5.546, 9.993], [6.816, 4.433, 21.108], [9.403, 2.679, 22.207], [4.152, 9.682, 22.2], [2.461, 2.847, 13.633], [9.405, 9.679, 22.204], [8.256, 0.933, 22.632], [5.406, 6.18, 20.624], [2.685, 6.182, 20.819], [1.569, 4.432, 21.111], [0.637, 5.707, 14.26], [0.703, 10.366, 16.611], [0.149, 2.64, 18.618], [9.402, 6.178, 22.206], [5.447, 4.435, 22.583], [7.62, 4.01, 14.771], [1.441, 4.347, 18.985], [0.196, 7.934, 22.573], [4.262, 2.465, 14.32], [6.734, 4.452, 19.038], [1.569, 7.933, 21.103], [7.004, 2.838, 17.002], [8.255, 4.432, 22.635], [2.024, 5.976, 17.192], [0.196, 4.428, 22.581], [4.385, 4.814, 15.692], [9.49, 4.402, 18.201], [10.338, 9.912, 18.424], [2.955, 4.157, 16.891], [3.891, 3.626, 11.552], [6.818, 7.927, 21.105], [5.364, 5.251, 12.794], [2.682, 2.684, 20.823], [6.321, 0.895, 18.903], [1.206, 0.939, 19.087], [3.533, 10.091, 17.746], [0.158, 2.674, 20.625], [5.592, 2.848, 18.458], [7.937, 6.178, 20.813], [6.566, 7.953, 19.029], [5.403, 2.69, 20.624], [6.819, 0.932, 21.105], [2.682, 9.683, 20.812], [5.394, 9.513, 18.411], [5.445, 0.934, 22.572], [8.147, 4.597, 16.662], [3.968, 0.559, 16.072], [8.256, 7.925, 22.632], [9.24, 1.32, 18.33], [7.931, 2.684, 20.818], [3.006, 7.936, 22.63], [4.023, 2.324, 17.184], [4.153, 2.684, 22.209], [1.754, 4.129, 14.985], [1.566, 0.932, 21.105], [5.801, 10.405, 16.516], [3.006, 0.931, 22.631], [4.364, 7.672, 17.796], [0.154, 9.683, 20.619], [5.446, 7.933, 22.576], [5.623, 6.194, 18.416], [5.632, 4.063, 14.363], [3.005, 4.436, 22.64], [4.154, 6.183, 22.209], [0.394, 5.931, 18.257], [5.405, 9.678, 20.616], [1.167, 2.549, 16.88], [8.657, 9.465, 17.597], [1.941, 7.059, 14.892], [0.161, 6.178, 20.626], [2.358, 1.203, 11.875], [0.196, 0.927, 22.579], [7.928, 9.68, 20.823], [2.526, 8.418, 13.459], [2.537, 8.15, 16.837], [9.94, 5.645, 15.924], [6.707, 9.065, 11.866], [7.87, 0.759, 16.822], [1.834, 1.323, 14.781], [0.856, 7.993, 18.503], [9.579, 1.689, 15.392], [8.63, 2.629, 13.407], [3.218, 9.458, 15.141]]}, "structure_after_r2SCAN": {"cell_angstrom": [10.5, 10.5, 28.0], "elements": "Si O Si O O Si Si O Si O O O O Si O Si O O O O Si O Si O O Si Si Si O O O O Si O O Si O O O Si O O O Si O Si O O O O O O O Si Si O O O O O O O Si Si Si O Si O O Si O O Hf Hf Hf Hf Hf O O O Hf Hf O Hf Hf O O O O O O Hf O O O O O O Hf Hf O Hf O O O O O O Hf O O O Hf O Hf O Hf Hf O O O O O Hf O Hf O O O O O Hf Hf O Hf Hf O O O O O O O O Tm Tm O O Tm O O O Tm O", "tags": "1111001010010000000001011110000101010010101000101011001100011111111100112221222221112211211212121111121211121212221211212212121212211221211121221111111111", "positions_angstrom": [[7.148, 4.802, 9.186], [4.34, 7.614, 12.307], [1.017, 1.969, 11.118], [3.952, 4.411, 17.862], [0.617, 8.298, 5.852], [5.634, 7.336, 8.532], [5.559, 3.97, 11.576], [6.863, 6.361, 8.982], [0.544, 1.144, 15.41], [8.092, 10.269, 7.928], [0.619, 5.64, 5.987], [0.167, 6.007, 10.364], [3.835, 1.949, 5.361], [0.667, 4.243, 6.817], [4.625, 6.351, 7.706], [8.202, 0.136, 6.333], [4.425, 3.103, 7.603], [7.179, 9.641, 5.521], [0.771, 4.534, 8.416], [8.822, 2.155, 8.562], [4.677, 1.736, 8.441], [5.87, 4.22, 10.0], [8.435, 2.931, 7.195], [2.418, 9.832, 10.04], [6.079, 5.492, 16.058], [2.555, 4.455, 11.079], [3.347, 0.448, 10.782], [1.352, 7.004, 6.447], [7.817, 1.752, 6.21], [5.42, 7.312, 5.36], [9.778, 3.491, 6.495], [0.006, 8.81, 10.246], [3.579, 0.453, 6.004], [1.634, 3.28, 10.424], [2.006, 3.444, 6.385], [5.141, 8.593, 11.383], [9.753, 10.49, 5.853], [1.272, 7.04, 8.081], [5.077, 8.069, 9.847], [5.799, 8.831, 5.926], [4.399, 10.072, 11.574], [2.869, 7.014, 5.899], [0.093, 2.375, 12.315], [7.788, 0.97, 8.976], [6.238, 1.427, 8.765], [0.658, 9.84, 6.349], [8.407, 4.673, 10.211], [2.009, 0.063, 5.795], [0.418, 7.591, 12.604], [0.725, 9.852, 7.958], [7.933, 0.562, 10.552], [7.527, 0.667, 13.27], [3.978, 0.544, 7.582], [3.627, 3.347, 6.207], [9.299, 5.652, 11.158], [0.411, 0.958, 10.015], [5.976, 8.555, 7.519], [4.214, 4.76, 5.608], [7.401, 4.099, 7.718], [9.523, 4.955, 12.6], [6.562, 2.897, 12.224], [3.946, 1.612, 9.864], [9.816, 8.233, 11.618], [1.226, 5.86, 9.189], [7.72, 10.218, 11.982], [1.966, 4.848, 12.525], [0.871, 9.97, 9.54], [9.158, 9.527, 12.301], [4.566, 9.791, 5.443], [4.319, 6.324, 6.103], [8.666, 7.131, 11.326], [2.659, 5.614, 9.954], [6.414, 4.253, 20.544], [9.001, 2.5, 21.643], [3.751, 9.502, 21.635], [2.615, 3.059, 13.626], [9.004, 9.5, 21.64], [7.854, 0.754, 22.068], [5.005, 6.001, 20.06], [2.283, 6.002, 20.255], [1.167, 4.253, 20.547], [0.362, 5.701, 14.112], [0.593, 10.145, 16.103], [-0.356, 2.449, 18.085], [9.0, 5.999, 21.642], [5.045, 4.256, 22.019], [7.724, 3.776, 14.587], [1.05, 4.121, 18.42], [-0.205, 7.755, 22.009], [4.431, 2.047, 13.999], [6.466, 4.273, 18.379], [1.168, 7.753, 20.539], [6.444, 2.687, 16.299], [7.853, 4.253, 22.071], [1.778, 5.885, 16.862], [-0.206, 4.248, 22.016], [3.649, 4.181, 14.939], [9.118, 4.245, 17.818], [9.964, 9.746, 17.812], [2.407, 3.932, 16.632], [3.905, 3.636, 11.578], [6.416, 7.748, 20.54], [5.574, 5.086, 12.771], [2.28, 2.505, 20.259], [5.923, 0.752, 18.437], [0.722, 0.75, 18.551], [3.381, 9.997, 17.181], [-0.244, 2.495, 20.061], [5.184, 2.618, 17.92], [7.535, 5.999, 20.249], [6.293, 7.716, 18.439], [5.002, 2.511, 20.059], [6.418, 0.753, 20.541], [2.28, 9.504, 20.247], [5.174, 9.389, 17.795], [5.044, 0.754, 22.008], [7.67, 4.394, 16.462], [3.833, 0.48, 15.439], [7.854, 7.746, 22.068], [8.823, 1.161, 17.481], [7.53, 2.505, 20.254], [2.604, 7.757, 22.066], [3.608, 2.115, 16.786], [3.751, 2.504, 21.645], [1.17, 4.024, 14.777], [1.165, 0.753, 20.541], [5.644, 10.24, 15.928], [2.604, 0.751, 22.066], [4.07, 7.554, 17.239], [-0.247, 9.504, 20.055], [5.045, 7.753, 22.012], [5.17, 6.055, 17.844], [5.616, 3.798, 14.331], [2.604, 4.256, 22.076], [3.753, 6.003, 21.645], [0.028, 5.858, 17.716], [5.003, 9.499, 20.052], [0.889, 2.327, 16.522], [8.432, 9.246, 16.699], [1.829, 6.945, 14.583], [-0.24, 5.998, 20.062], [2.361, 1.274, 11.82], [-0.206, 0.748, 22.015], [7.527, 9.5, 20.258], [2.507, 8.16, 13.057], [2.221, 8.15, 16.39], [9.647, 5.818, 15.792], [6.653, 9.03, 11.773], [7.718, 0.429, 15.724], [1.915, 1.345, 14.502], [0.511, 7.896, 18.063], [9.597, 1.433, 14.757], [8.638, 2.64, 13.06], [3.036, 9.349, 14.642]]}, "notes_on_the_results": {"known_limit": "Where our DFT code holds a lanthanide's 4f shell in the core, it uses pslibrary's PAW files with an added f projector. That projector was set by agreement with VASP, so a repeat in VASP isn't wholly independent. "}, "run_times": ["melt and quench of 2 cells with the learned potential PET-MAD, 64 runs (154 atoms): 1,906 to 5,126 s each on 4 vCPUs (AMD EPYC, Intel Xeon).", "r²SCAN relaxation in our DFT code, 128 runs (154 atoms): 114 to 823 s each on 16 vCPUs (AMD EPYC, Intel Xeon).", "HSE06 single point in our DFT code, 4 runs (154 atoms): 477 to 564 s each on 16 vCPUs (AMD EPYC)."]}